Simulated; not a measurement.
{"formula": "Pt3Al7", "space_group": "Im-3m", "property": "relaxed structure and formation energy", "method": {"name": "r²SCAN", "program": "dft", "known_error": "On alloys and other crystals with few anions or none in our tests, it missed measured formation enthalpies by 0.05 eV per atom and volumes by 1.5% on average. Its competing phases and elements may have used any of our builds. Put on one zero, their energies agreed within 0.13 meV per atom in nine of ten, but about one magnetic run in fifty ended in another state."}, "notes": ["A learned potential took the relaxation's first steps, and DFT finished it. No distortion of lower symmetry was looked for, except any that an order of spins or orbitals brings, so the crystal may be unstable against one.", "The values with spin–orbit coupling rest on a further run, with no atom moved. All the others leave it out.", "The hull is built from a list of measured and predicted phases of these elements, in the same method. Most of those were relaxed by a learned potential and then loosely by DFT, which in a few left the potential's cell as it was.", "In our tests the cohesive energies of 22 transition metals missed by 0.4 eV per atom on average, and a compound carries its elements' errors in proportion.", "The states at the Fermi level are averaged over about 0.1 eV.", "A label such as Al1 counts that element's sites, in the structure's order.", "The formation energy is relative to fcc Pt and fcc Al.", "Our list of phases has no other structure of this formula, so none was compared."], "values": {"formation_energy_eV_per_atom": -0.814, "energy_above_hull_meV_per_atom": 61, "cohesive_energy_eV_per_atom": 5.03, "band_gap_eV": 0.0, "states_at_fermi_level_per_eV_per_atom": 0.27, "unenhanced_sommerfeld_coefficient_mJ_per_K2_per_mol_of_atoms": 0.63, "density_g_per_cm3": 7.71, "volume_Å3_per_atom": 16.67, "magnetic_order": "none", "formation_energy_with_spin_orbit_eV_per_atom": -0.807, "band_gap_with_spin_orbit_eV": 0.0, "states_at_fermi_level_with_spin_orbit_per_eV_per_atom": 0.27, "dimensions_of_bonding": 3, "is_polar": false, "nearest_neighbours_Å": {"Pt–Al": 2.53}, "neighbours": {"Pt": "8 Al (4 at 2.53 and 4 at 2.59 Å) and 1 Pt at 2.78 Å", "Al1": "4 Pt at 2.59 Å and 4 Al at 3.09 Å", "Al2": "3 Pt at 2.53 Å and 4 Al (1 at 2.69 and 3 at 2.81 Å)"}, "lowest_mixture_of_other_formulas": [{"formula": "Pt8Al21", "space_group": "I4_1/a", "share_of_atoms": 0.58, "formation_energy_eV_per_atom": -0.809, "structure_is_from": "the Materials Project"}, {"formula": "PtAl2", "space_group": "Fm-3m", "share_of_atoms": 0.42, "formation_energy_eV_per_atom": -0.966, "structure_is_from": "the Materials Project"}], "energy_above_that_mixture_meV_per_atom": 61}, "structure": {"cell": {"a": 8.736}, "sites": [["Pt", "12e", 0.3407, 0, 0], ["Al", "12d", 0.25, 0, 0.5], ["Al", "16f", 0.1611, 0.1611, 0.1611]], "relaxed_in": "r²SCAN", "before_relaxation": {"source": "a guess, made by putting other elements into another crystal's structure, and relaxing or resizing it with learned potentials", "space_group": "Im-3m", "cell": {"a": 8.796}, "sites": [["Pt", "12e", 0.3412, 0, 0], ["Al", "12d", 0.25, 0, 0.5], ["Al", "16f", 0.1598, 0.1598, 0.1598]]}}, "notes_on_the_results": {"notes": ["The relaxed crystal is itself among the listed phases, one built by analogy with a form of Pt₃Ga₇.", "No lower state came from starting with parallel or opposed spins.", "Its electrons could fill whole bands, but these overlap the next by at least 1.72 eV."]}, "run_times": {"relaxation_and_ground_state": ["The learned potential PET-MAD, first guess at the structure, which DFT may not use (20 atoms): 10 s on 4 vCPUs (Intel Xeon).", "r²SCAN single point, 7 runs (20 atoms): from 9 s (5×5×5 k-mesh, light settings) to 28 s (3×3×3 k-mesh, spin-polarised) on 4 vCPUs (Intel Xeon), summing to 1.9 min.", "r²SCAN single point, 5 runs (spin-polarised, light settings): from 7 s (20 atoms, 5×5×5 k-mesh) to 16 s (40 atoms, 54 k-points) on 16 vCPUs, summing to 63 s.", "r²SCAN relaxation (20 atoms, 5×5×5 k-mesh, 5 steps): 7 s on 16 vCPUs (Intel Xeon).", "r²SCAN single point with band energies (20 atoms, 6×6×6 k-mesh, bands at 47 k-points): 9 s on 16 vCPUs (Intel Xeon).", "r²SCAN single point with density of states (20 atoms, 4×4×4 k-mesh, 8×8×8 k-mesh for the density of states): 8 s on 16 vCPUs (Intel Xeon).", "r²SCAN+SOC single point with density of states (20 atoms, 4×4×4 k-mesh, 8×8×8 k-mesh for the density of states): 16 s on 16 vCPUs (Intel Xeon).", "Together these used 36 vCPU-minutes."]}}